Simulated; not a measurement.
{"formula": "(NH4)2AlB5O10·4H2O", "space_group": "C222_1", "property": "electric field gradients and quadrupole couplings", "method": {"name": "r²SCAN", "program": "dft", "known_error": "In our tests on 74 crystals, 83 quadrupole couplings of various elements lay typically 10% from the measured ones, and within 25% four times in five, though small ones can be far off."}, "notes": ["The gradients are for atoms at rest. Vzz is the tensor's principal value of largest size. A coupling is the size of eQVzz/h, for the isotope's tabulated quadrupole moment Q (Stone, IAEA, INDC(NDS)-0833, 2021). A site's number counts its element's sites in the structure's order.", "Our tests had no ²H, and no ¹⁴N in a molecule. Where water or a CH₃, NH₃ or NH₄ group turns, a measured coupling is an average, and can be far smaller.", "The remaining notes are on the crystal's structure and ground state.", "The gap in r²SCAN is typically 20 to 30% too narrow, by our tests."], "caution": "Some of these results are doubtful; see the notes after them.", "values": {"sites": {"N": {"Vzz_1e21_V_per_m2": 0.3, "asymmetry": 0.95, "isotope": "14N", "quadrupole_coupling_size_MHz": 0.146, "highest_NQR_line_MHz": 0.145}, "H1": {"Vzz_1e21_V_per_m2": 2.56, "asymmetry": 0.02, "isotope": "2H", "quadrupole_coupling_size_MHz": 0.177, "highest_NQR_line_MHz": 0.133}, "H2": {"Vzz_1e21_V_per_m2": 3.7, "asymmetry": 0.11, "isotope": "2H", "quadrupole_coupling_size_MHz": 0.256, "highest_NQR_line_MHz": 0.199}, "H3": {"Vzz_1e21_V_per_m2": 3.89, "asymmetry": 0.09, "isotope": "2H", "quadrupole_coupling_size_MHz": 0.269, "highest_NQR_line_MHz": 0.207}, "H4": {"Vzz_1e21_V_per_m2": 2.65, "asymmetry": 0.02, "isotope": "2H", "quadrupole_coupling_size_MHz": 0.183, "highest_NQR_line_MHz": 0.138}, "H5": {"Vzz_1e21_V_per_m2": 2.97, "asymmetry": 0.03, "isotope": "2H", "quadrupole_coupling_size_MHz": 0.205, "highest_NQR_line_MHz": 0.156}, "H6": {"Vzz_1e21_V_per_m2": 3.52, "asymmetry": 0.13, "isotope": "2H", "quadrupole_coupling_size_MHz": 0.243, "highest_NQR_line_MHz": 0.191}, "H7": {"Vzz_1e21_V_per_m2": 3.72, "asymmetry": 0.13, "isotope": "2H", "quadrupole_coupling_size_MHz": 0.257, "highest_NQR_line_MHz": 0.201}, "H8": {"Vzz_1e21_V_per_m2": 2.88, "asymmetry": 0.02, "isotope": "2H", "quadrupole_coupling_size_MHz": 0.199, "highest_NQR_line_MHz": 0.15}, "Al": {"Vzz_1e21_V_per_m2": 0.86, "asymmetry": 0.97, "isotope": "27Al", "quadrupole_coupling_size_MHz": 3.04, "highest_NQR_line_MHz": 0.808}, "B1": {"Vzz_1e21_V_per_m2": -0.3, "asymmetry": 0.24, "isotope": "11B", "quadrupole_coupling_size_MHz": 0.294, "highest_NQR_line_MHz": 0.149}, "B2": {"Vzz_1e21_V_per_m2": 2.57, "asymmetry": 0.36, "isotope": "11B", "quadrupole_coupling_size_MHz": 2.52, "highest_NQR_line_MHz": 1.29}, "B3": {"Vzz_1e21_V_per_m2": 2.57, "asymmetry": 0.42, "isotope": "11B", "quadrupole_coupling_size_MHz": 2.52, "highest_NQR_line_MHz": 1.3}, "O1": {"Vzz_1e21_V_per_m2": -13.3, "asymmetry": 0.85, "isotope": "17O", "quadrupole_coupling_size_MHz": 8.24, "highest_NQR_line_MHz": 2.23}, "O2": {"Vzz_1e21_V_per_m2": -13.6, "asymmetry": 0.83, "isotope": "17O", "quadrupole_coupling_size_MHz": 8.43, "highest_NQR_line_MHz": 2.3}, "O3": {"Vzz_1e21_V_per_m2": 6.7, "asymmetry": 0.71, "isotope": "17O", "quadrupole_coupling_size_MHz": 4.15, "highest_NQR_line_MHz": 1.15}, "O4": {"Vzz_1e21_V_per_m2": 8.46, "asymmetry": 0.34, "isotope": "17O", "quadrupole_coupling_size_MHz": 5.23, "highest_NQR_line_MHz": 1.54}, "O5": {"Vzz_1e21_V_per_m2": 7.22, "asymmetry": 0.6, "isotope": "17O", "quadrupole_coupling_size_MHz": 4.47, "highest_NQR_line_MHz": 1.26}, "O6": {"Vzz_1e21_V_per_m2": 8.22, "asymmetry": 0.09, "isotope": "17O", "quadrupole_coupling_size_MHz": 5.09, "highest_NQR_line_MHz": 1.52}, "O7": {"Vzz_1e21_V_per_m2": -13.5, "asymmetry": 0.81, "isotope": "17O", "quadrupole_coupling_size_MHz": 8.34, "highest_NQR_line_MHz": 2.28}, "O8": {"Vzz_1e21_V_per_m2": 6.26, "asymmetry": 0.76, "isotope": "17O", "quadrupole_coupling_size_MHz": 3.88, "highest_NQR_line_MHz": 1.07}}}, "structure": {"cell": {"a": 8.756, "b": 10.743, "c": 14.362}, "sites": [["N", "8c", 0.1194, 0.2426, 0.1491], ["H", "8c", 0.0387, 0.3101, 0.1647], ["H", "8c", 0.0216, 0.4322, 0.5157], ["H", "8c", 0.0645, 0.0162, 0.7131], ["H", "8c", 0.098, 0.1649, 0.1895], ["H", "8c", 0.1047, 0.2167, 0.0809], ["H", "8c", 0.1387, 0.4743, 0.2829], ["H", "8c", 0.1487, 0.4339, 0.3849], ["H", "8c", 0.2281, 0.2749, 0.1613], ["Al", "4a", 0.8721, 0, 0], ["B", "4b", 0, 0.7054, 0.25], ["B", "8c", 0.0138, 0.2145, 0.9135], ["B", "8c", 0.1729, 0.3906, 0.869], ["O", "4a", 0.4091, 0, 0], ["O", "4b", 0, 0.0384, 0.25], ["O", "8c", -0.0154, 0.1317, 0.9811], ["O", "8c", 0.0509, 0.2143, 0.6729], ["O", "8c", 0.1126, 0.312, 0.9377], ["O", "8c", 0.1277, 0.3758, 0.7789], ["O", "8c", 0.1393, 0.4, 0.3223], ["O", "8c", 0.2305, 0.0194, 0.3959]], "relaxed_in": "r²SCAN", "starting_structure": "a calculated one from the Open Quantum Materials Database"}, "ground_state": {"method": "r²SCAN", "program": "dft", "energy_above_hull_meV_per_atom": 11, "magnetic_order": "none"}, "notes_on_the_results": {"notes": ["By Löwdin's projections, Al's p orbital along the axis of Vzz holds 0.36 electrons, and the two across it 0.37 each on average. These counts move charge from anions to cations, so they compare only between sites with like neighbours, and to about 0.03 electron. In our tests an imbalance of under 0.2 electron followed the gradient poorly.", "Where the asymmetry is near 1, Vzz's sign and axis say little."]}, "run_times": {"this_property": ["r²SCAN single point with electric field gradients (76 atoms, 72 k-points): 31 s on 16 vCPUs (Intel Xeon).", "r²SCAN single point (76 atoms, 72 k-points): 68 s on 16 vCPUs (Intel Xeon).", "Together these used 26 vCPU-minutes."]}}